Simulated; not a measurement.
{"formula": "Zr5Ru6Sn", "space_group": "Immm", "property": "optical response and colour of a metal", "method": {"name": "r²SCAN", "program": "dft", "known_error": "In our tests on 21 metals, its reflectance near 633 nm missed the measured one by 4 percentage points in the median, but by 19 to 28 in copper, TiN and AuAl₂, and in an earlier test by 38 in VN."}, "notes": ["The spectrum is that of independent particles, without local fields or spin–orbit coupling. The free electrons' damping isn't calculated, but taken as 0.1 eV. The transitions between bands are smeared by 0.1 eV, and their lifetimes, which would smooth peaks and dips, are left out.", "A reflectance is a flat surface's at normal incidence, and the colour is that of its mirror reflection in daylight. They and ε are means over polarisations. The film is free-standing and has that mean ε, and the sunlight is AM1.5G. The sphere is far smaller than the wavelength, and a value for a range is a mean over photon energy. The dip is the lowest clear local minimum from 390 to 750 nm, and its place is only rough.", "The lowest plasmon is taken as the first energy at which ε₁ rises through zero with an ε₂ under 2, or under 5 if that zero is sharp. The strongest peak of energy loss can lie far higher. Over 8 eV ε₁ often grazes zero, so the plasmon can be many eV wide, and another zero could have counted. Its energy hasn't been tested against measurement."], "structure": {"cell": {"a": 4.589, "b": 6.499, "c": 13.792}, "sites": [["Zr", "2a", 0, 0, 0], ["Zr", "4i", 0, 0, 0.3389], ["Zr", "4j", 0.5, 0, 0.1687], ["Ru", "4h", 0, 0.2559, 0.5], ["Ru", "8l", 0, 0.2477, 0.1678], ["Sn", "2d", 0.5, 0, 0.5]], "relaxed_in": "r²SCAN", "starting_structure": "a guess, made by putting other elements into another crystal's structure, and relaxing or resizing it with learned potentials"}, "values": {"unscreened_plasma_energy_of_free_electrons_eV": 2.06, "least_unscreened_plasma_energy_over_polarisations_eV": 1.94, "polarisation_of_plasmon_and_onset": "along a", "lowest_plasmon_eV": 14.03, "interband_onset_eV": null, "reflectance_percent": {"450 nm": 51, "550 nm": 50, "633 nm": 51, "650 nm": 50}, "permittivity_at_633_nm": {"ε1": 13, "ε2": 22}, "dip_in_reflectance": {"wavelength_nm": 510, "reflectance_percent": 49}, "interband_ε2": {"0.5 eV": 28, "0.75 eV": 29, "1 eV": 33, "1.25 eV": 31, "1.5 eV": 30, "2 eV": 23, "3 eV": 23, "5 eV": 16}, "colour_CIELAB": {"L*": 76, "a*": 1, "b*": -1, "C*": 2}, "sunlight_absorbed_by_an_opaque_piece_percent": 47, "daylight_through_a_10_nm_film_percent": 20, "width_of_hyperbolic_range_eV": 0.0, "absorption_of_a_small_sphere_in_water_um2_per_um3": {"400 to 700 nm": 8.4, "700 to 1350 nm": 3.6}, "mean_interband_ε2_from_800_to_2500_nm": 30}, "ground_state": {"method": "r²SCAN", "program": "dft", "energy_above_hull_meV_per_atom": 12, "magnetic_order": "none"}, "notes_on_the_results": {"notes": ["The free electrons' plasma energy is 2.06 eV (2.3 along a, 1.9 along b and 2.0 along c). The plasmon is given for light polarised along a, where the crystal conducts best. That polarisation's ε₁ first rises through zero at 0.42 eV, but with an ε₂ of 36 that is too damped to count as a plasmon. The lowest zero that is sharp, or has little loss, is the plasmon at 14.03 eV.", "For light polarised along a, the ε₂ of the transitions between bands is already over 1 at 0.3 eV, the lowest energy that is looked at, so no onset is given. A clear window, in which it stays under 1 just above the plasmon, is looked for only where the plasmon lies under 5 eV.", "At 633 nm, depending on the polarisation, it reflects 49% along a, 53% along b and 50% along c, a contrast of 4 points.", "The absorption of a small sphere of it in water has no strong, clear peak between 0.5 and 5 eV, but rises to 33 μm² per μm³ by 5 eV. The sphere's plasmon needs ε₁ near −3.5 and a small ε₂.", "From 3.84 eV to 4.23 eV, ε₁ is negative for one polarisation and positive for another, and that is the widest of several such stretches. But to count as hyperbolic it has to be larger in size than ε₂ in both, and no such range is 0.05 eV wide. Within that stretch it comes nearest at 4.09 eV, where ε is −1.6 + 20i along a, 1.6 + 21i along b and −0.77 + 21i along c."]}, "run_times": {"this_property": ["r²SCAN single point with independent-particle optics (12 atoms, 320 k-points, 160-point k-mesh for the optics, 202 bands, k·p interpolation between the k-points): 3.0 min on 4 vCPUs (AMD EPYC)."]}}